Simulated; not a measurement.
{"material": "amorphous SiO₂/largely crystalline HfO₂ with an oxide layer of 75% Li and 25% Na", "family": "dipole layers between amorphous silica and largely crystalline hafnia", "design": {"dopant": "Li", "codopant": "Na", "share": 25}, "added_cations_1e14_per_cm2": {"Li": 5.44, "Na": 1.81}, "method": "Learned potentials made this structure. NEP89 quenched the two films, and PET-MAD relaxed them, and then, with every mass set to 25 u, melted the middle of the stack at 5000 K, held it at 3200 K for 4.5 ps, cooled it to 1400 K in 9 ps and then to 100 K, and relaxed it. r²SCAN at 500 eV (PAW, Γ point, dipole correction) then relaxed it for up to 12 steps, towards 0.12 eV/Å. Atoms tagged 0 stayed where the potentials put them, and those tagged 2 moved as one body. The undoped stacks' and crystalline oxides' values were calculated beforehand in the DFT code, with the same PAW files. A threshold shift is the vacuum step of a blank, which is the same stack with a layer of HfO₂, less this stack's.", "check_against_measurements": "This method missed its check: for six elements, differences between mean shifts were 0.32 V off, where 0.25 was allowed and predicting no change gives 0.44. That supports a large change's direction, and not its size. The other quantities are unchecked. No measured shift was compared for Li. No measured shift was compared for Na.", "limits": "There is no silicon channel, gate metal or fixed charge, and the layer was put at the interface by hand. The potentials have no explicit long-range electrostatics. PET-MAD's energies favour large dipoles more than r²SCAN's do, so it probably exaggerates differences between layers. The slab's free faces can set its gap. The melt's height is fixed by an assumed volume for each oxide, which the added thickness mostly repeats.", "note": "This is one small glass. Its step scatters from glass to glass by 0.6 to 1.2 V, depending on the layer, so only the mean of many is a prediction. A state's shares are as the DFT code divides it among the atoms, and another division would give other shares.", "zero_of_the_shifts": "The blank only adds HfO₂ to HfO₂, which should shift nothing, yet its vacuum step lies 0.26 ± 0.05 V from that of the stack with no layer, for an unknown cause. So the zero of these shifts is unsure by about that much, and those from the blank were mostly more negative than the measured ones.", "threshold_shift_of_all_cells_V": {"mean": -1.028, "standard_error": 0.078, "cells": 127, "mean_from_the_stack_with_no_layer": -0.762}, "r2SCAN": {"vacuum_step_hafnia_less_silica_eV": -1.308, "slab_gap_eV": 4.03, "highest_filled_state_shares": {"Si": 0.05, "O": 0.93, "Hf": 0.0, "Li": 0.01, "Na": 0.01}, "lowest_empty_state_shares": {"Si": 0.0, "O": 0.46, "Hf": 0.54, "Li": 0.0, "Na": 0.0}, "threshold_shift_V": -0.292, "largest_force_left_eV_per_angstrom": 0.595, "dopants": {"Li": {"effective_coordination_number": 3.41, "oxygen_bond_angstrom": 1.974, "share_of_its_oxygens_on_Si": 0.74, "share_of_its_oxygens_on_Hf": 0.63}, "Na": {"effective_coordination_number": 3.9, "oxygen_bond_angstrom": 2.385, "share_of_its_oxygens_on_Si": 0.62, "share_of_its_oxygens_on_Hf": 0.5}}, "Si_O_Si_bridges": 43, "oxygens_on_one_Si": 11, "O_O_bonds": 0}, "structure_from_the_learned_potentials": {"cell_angstrom": [10.5, 10.5, 27.0], "elements": "Si Si Si Si O Si O O O O O O O O Si O Si O O O O Si Si O Si O Si Si O Si O Si O O Si O O Si Si O Si O O O Si O Si O O O O O O O O Si O O O Si O O O O O O Si O O O Si O O O O Hf Hf Hf O O Hf O Hf O Hf O O Hf O O Hf Hf O O Hf Hf O O Hf Hf O O O O Hf O O Hf O Hf O O Hf O O O O O O O Hf O O O O Hf Hf O O O O O Hf Hf O O O O O O O O Hf Hf Li O O O Li O Na Li Li Na Li Li", "tags": "101101010100101010011001100100000010100100011100110111110010110101011110122222222111122111122121111111221112212121212212111211212211122212122222111111111111", "positions_angstrom": [[4.456, 0.797, 13.508], [0.029, 0.477, 6.052], [5.586, 1.132, 10.638], [1.348, 1.695, 9.751], [0.359, 4.674, 5.413], [8.705, 1.562, 10.32], [9.82, 3.483, 7.435], [7.121, 1.223, 11.074], [0.684, 6.24, 7.623], [8.541, 3.143, 13.998], [0.181, 1.954, 5.401], [3.672, 9.9, 7.704], [9.222, 1.76, 11.926], [10.15, 7.222, 5.424], [4.727, 3.917, 9.318], [7.643, 7.976, 5.502], [10.259, 6.296, 8.986], [6.54, 6.491, 7.3], [8.519, 3.264, 5.132], [5.316, 10.405, 9.618], [1.024, 8.946, 11.892], [5.299, 6.483, 8.312], [2.772, 0.63, 7.103], [4.658, 4.454, 12.804], [9.736, 2.912, 12.932], [7.267, 3.893, 7.354], [9.726, 9.904, 8.573], [3.65, 5.198, 11.749], [4.418, 3.445, 7.803], [9.18, 8.419, 5.928], [9.658, 9.838, 5.253], [4.358, 3.107, 6.233], [4.987, 6.878, 5.221], [2.139, 1.494, 8.331], [1.005, 4.38, 11.168], [1.559, 10.446, 6.261], [4.208, 6.688, 11.806], [0.732, 6.16, 5.993], [6.57, 6.749, 5.712], [5.165, 7.941, 9.015], [3.713, 6.039, 5.884], [9.44, 8.628, 7.548], [3.912, 6.239, 7.488], [5.183, 2.572, 10.061], [4.273, 9.297, 9.072], [0.704, 9.608, 9.217], [8.556, 4.02, 8.309], [9.779, 0.637, 7.497], [4.654, 0.696, 11.901], [9.88, 7.453, 9.995], [2.232, 6.563, 5.491], [1.667, 2.972, 10.731], [5.688, 5.243, 9.287], [0.664, 2.509, 13.562], [8.237, 3.0, 9.565], [0.373, 8.438, 13.33], [7.074, 5.351, 5.061], [8.817, 5.601, 8.632], [10.108, 4.278, 12.054], [9.993, 3.36, 5.824], [0.637, 5.234, 9.897], [1.941, 0.609, 10.835], [3.708, 4.437, 5.536], [10.282, 1.707, 9.687], [3.584, 1.677, 6.144], [2.06, 5.064, 12.206], [7.146, 3.866, 5.73], [3.56, 4.545, 10.25], [3.097, 8.93, 10.149], [8.651, 10.414, 9.702], [1.624, 9.528, 10.547], [5.812, 2.971, 5.499], [9.741, 5.105, 16.007], [0.987, 6.691, 21.886], [7.99, 6.69, 21.879], [4.49, 0.072, 20.408], [6.239, 2.736, 21.509], [7.989, 0.074, 20.41], [6.239, 4.207, 20.116], [9.741, 6.735, 19.923], [9.738, 2.736, 21.515], [6.071, 0.899, 16.959], [3.181, 8.268, 15.147], [7.723, 9.361, 15.238], [1.621, 2.098, 15.304], [6.24, 6.734, 19.923], [9.74, 4.207, 20.125], [9.791, 6.205, 17.69], [10.465, 9.652, 14.303], [4.142, 5.735, 18.144], [7.97, 4.275, 15.602], [7.99, 5.322, 20.406], [7.985, 3.884, 21.936], [2.629, 0.513, 15.965], [0.99, 5.324, 20.411], [5.602, 6.268, 13.452], [6.062, 3.722, 16.128], [8.732, 0.143, 17.806], [3.913, 7.834, 18.137], [2.747, 4.312, 17.536], [1.082, 5.306, 18.266], [4.17, 6.691, 14.701], [2.736, 1.487, 19.926], [2.738, 9.46, 20.125], [9.869, 1.754, 17.82], [9.654, 7.445, 13.049], [2.562, 3.964, 15.577], [0.987, 0.074, 20.412], [6.241, 1.484, 19.926], [5.951, 10.038, 15.618], [2.735, 6.738, 19.928], [9.811, 7.976, 16.859], [4.489, 5.322, 20.407], [2.438, 7.861, 16.971], [4.491, 6.689, 21.881], [4.952, 8.484, 16.489], [9.738, 9.458, 20.12], [4.49, 3.882, 21.934], [4.059, 2.745, 17.922], [6.24, 9.456, 20.119], [6.175, 2.64, 17.736], [7.23, 5.761, 14.51], [8.092, 5.489, 18.266], [0.988, 1.441, 21.886], [8.234, 2.892, 17.382], [9.478, 9.725, 16.099], [2.739, 2.736, 21.512], [10.313, 1.226, 15.926], [7.988, 9.132, 21.936], [0.986, 9.134, 21.937], [1.403, 2.627, 17.415], [5.901, 1.094, 14.178], [2.814, 0.949, 17.882], [2.738, 7.986, 21.513], [4.49, 9.131, 21.935], [0.989, 3.884, 21.939], [0.994, 0.25, 18.353], [7.989, 1.441, 21.885], [4.176, 10.06, 18.372], [4.488, 1.44, 21.88], [2.739, 4.208, 20.122], [9.738, 1.487, 19.929], [6.239, 7.984, 21.509], [9.738, 7.985, 21.509], [2.071, 1.858, 12.33], [1.634, 7.692, 14.064], [6.455, 7.853, 12.723], [3.267, 1.843, 13.804], [9.719, 6.423, 11.57], [4.243, 9.764, 14.131], [0.945, 5.509, 14.368], [7.409, 1.598, 13.05], [8.01, 7.627, 13.962], [8.056, 8.531, 11.034], [4.854, 8.38, 11.775], [4.199, 3.608, 14.503]]}, "structure_after_r2SCAN": {"cell_angstrom": [10.5, 10.5, 27.0], "elements": "Si Si Si Si O Si O O O O O O O O Si O Si O O O O Si Si O Si O Si Si O Si O Si O O Si O O Si Si O Si O O O Si O Si O O O O O O O O Si O O O Si O O O O O O Si O O O Si O O O O Hf Hf Hf O O Hf O Hf O Hf O O Hf O O Hf Hf O O Hf Hf O O Hf Hf O O O O Hf O O Hf O Hf O O Hf O O O O O O O Hf O O O O Hf Hf O O O O O Hf Hf O O O O O O O O Hf Hf Li O O O Li O Na Li Li Na Li Li", "tags": "101101010100101010011001100100000010100100011100110111110010110101011110122222222111122111122121111111221112212121212212111211212211122212122222111111111111", "positions_angstrom": [[4.525, 0.611, 13.256], [0.029, 0.477, 6.052], [5.733, 1.108, 10.513], [1.362, 1.742, 9.74], [0.359, 4.674, 5.413], [8.772, 1.609, 10.352], [9.82, 3.483, 7.435], [7.22, 1.202, 11.096], [0.684, 6.24, 7.623], [8.724, 3.214, 14.074], [0.181, 1.954, 5.401], [3.672, 9.9, 7.704], [9.306, 1.875, 11.946], [10.15, 7.222, 5.424], [4.861, 3.895, 9.286], [7.643, 7.976, 5.502], [10.245, 6.336, 8.977], [6.54, 6.491, 7.3], [8.519, 3.264, 5.132], [5.497, 10.41, 9.453], [1.153, 8.864, 11.808], [5.299, 6.483, 8.312], [2.772, 0.63, 7.103], [4.824, 4.43, 12.956], [9.888, 2.986, 12.99], [7.267, 3.893, 7.354], [9.726, 9.904, 8.573], [3.895, 5.154, 11.818], [4.418, 3.445, 7.803], [9.18, 8.419, 5.928], [9.658, 9.838, 5.253], [4.358, 3.107, 6.233], [4.987, 6.878, 5.221], [2.139, 1.494, 8.331], [1.147, 4.467, 11.171], [1.559, 10.446, 6.261], [4.548, 6.628, 11.887], [0.732, 6.16, 5.993], [6.57, 6.749, 5.712], [5.175, 7.936, 8.993], [3.713, 6.039, 5.884], [9.44, 8.628, 7.548], [3.912, 6.239, 7.488], [5.431, 2.557, 9.925], [4.359, 9.326, 9.045], [0.742, 9.625, 9.179], [8.556, 4.02, 8.309], [9.779, 0.637, 7.497], [4.637, 0.712, 11.642], [9.838, 7.521, 9.946], [2.232, 6.563, 5.491], [1.736, 3.05, 10.651], [5.756, 5.253, 9.257], [0.852, 2.514, 13.53], [8.258, 3.026, 9.58], [0.489, 8.397, 13.243], [7.074, 5.351, 5.061], [8.817, 5.601, 8.632], [10.296, 4.343, 12.112], [9.993, 3.36, 5.824], [0.696, 5.394, 9.975], [1.902, 0.652, 10.845], [3.708, 4.437, 5.536], [10.304, 1.774, 9.667], [3.584, 1.677, 6.144], [2.273, 5.098, 12.178], [7.146, 3.866, 5.73], [3.774, 4.448, 10.355], [3.19, 9.029, 10.144], [8.728, 10.445, 9.743], [1.686, 9.566, 10.494], [5.812, 2.971, 5.499], [10.154, 5.0, 15.774], [1.397, 6.437, 21.654], [8.4, 6.436, 21.647], [4.9, -0.182, 20.177], [6.649, 2.482, 21.277], [8.399, -0.18, 20.178], [6.649, 3.953, 19.884], [10.152, 6.481, 19.692], [10.148, 2.482, 21.284], [6.402, 0.427, 16.402], [3.056, 8.39, 15.081], [8.174, 9.084, 15.177], [1.875, 1.893, 15.163], [6.65, 6.48, 19.691], [10.15, 3.953, 19.893], [10.285, 6.06, 17.435], [10.84, 9.646, 14.256], [4.53, 5.494, 17.881], [8.188, 4.344, 15.821], [8.4, 5.067, 20.174], [8.395, 3.63, 21.704], [2.801, 0.124, 15.749], [1.4, 5.069, 20.18], [5.586, 6.268, 13.764], [6.362, 3.368, 15.953], [9.021, 0.038, 17.74], [4.305, 7.621, 17.844], [3.177, 4.015, 17.39], [1.493, 5.044, 18.042], [3.965, 6.638, 14.722], [3.146, 1.233, 19.694], [3.148, 9.206, 19.893], [10.191, 1.671, 17.691], [9.646, 7.59, 12.933], [2.931, 3.703, 15.462], [1.397, -0.18, 20.18], [6.651, 1.23, 19.694], [6.288, 9.528, 14.971], [3.146, 6.484, 19.696], [10.315, 7.867, 16.729], [4.899, 5.068, 20.176], [2.663, 7.83, 16.966], [4.901, 6.434, 21.65], [5.13, 8.33, 16.145], [10.148, 9.204, 19.888], [4.9, 3.627, 21.702], [4.44, 2.359, 17.668], [6.65, 9.202, 19.887], [6.512, 2.033, 17.376], [7.272, 5.78, 14.744], [8.484, 5.328, 17.781], [1.399, 1.187, 21.655], [8.508, 2.701, 17.321], [9.814, 9.612, 16.06], [3.149, 2.482, 21.28], [10.552, 1.136, 15.811], [8.398, 8.878, 21.705], [1.396, 8.88, 21.705], [1.78, 2.355, 17.277], [6.028, 0.774, 13.822], [3.168, 0.625, 17.66], [3.148, 7.732, 21.281], [4.9, 8.877, 21.704], [1.399, 3.63, 21.707], [1.332, -0.006, 18.135], [8.399, 1.187, 21.654], [4.604, 9.817, 18.153], [4.898, 1.185, 21.649], [3.149, 3.954, 19.891], [10.149, 1.233, 19.698], [6.65, 7.73, 21.277], [10.148, 7.731, 21.278], [2.235, 1.962, 12.24], [1.657, 7.521, 13.97], [6.35, 8.097, 13.401], [3.443, 1.714, 13.705], [9.857, 6.462, 11.52], [4.14, 9.567, 13.678], [1.579, 5.298, 14.39], [7.516, 1.786, 13.067], [8.219, 7.446, 14.138], [8.256, 8.714, 11.268], [4.732, 8.446, 12.15], [4.643, 3.291, 14.513]]}, "run_times": ["melt and quench of 2 cells with the learned potential PET-MAD, 64 runs (156 atoms): 2,222 to 4,991 s each on 4 vCPUs (AMD EPYC, Intel Xeon).", "r²SCAN relaxation, 127 runs (156 atoms): 95 to 758 s each on 16 vCPUs (AMD EPYC, Intel Xeon).", "HSE06 single point, 4 runs (156 atoms): 324 to 595 s each on 16 vCPUs (AMD EPYC, Intel Xeon)."]}